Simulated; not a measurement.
{"material": "amorphous Nb₅₀Zr₅₀ oxide", "family": "optical oxide films and glasses", "design": {"base": "Zr", "second": "Nb", "second_percent": 50, "third": null, "third_percent": 0, "fourth": null, "fourth_percent": 0}, "nominal_atomic_percent": {"Nb": 15.38, "O": 69.23, "Zr": 15.38}, "method": "One cell of this glass, which learned potentials quenched from the melt and DFT then relaxed. One cell's values scatter about the glass's. Springs kept the hot anions from pairing. So fast a quench leaves more disorder than a real glass has, and the composition may really crystallise or unmix. VASP then calculated the cells in r²SCAN+rVV10 at one k-point, without spin. A cell counts as relaxed if no force is over 0.15 eV/Å. A learned potential proposes how the ions follow a strain or a field, and directions in which it slides are pinned. That can leave one cell's modulus a fifth too high. The moduli are Voigt's averages, an upper bound. Neighbours are counted within 1.32 times the cation's usual distance to its three nearest anions, and their means are over the cations. The mean bond length averages each kind of bond's median. The formation energy is from the elements' crystals and molecules, whose runs had their own cutoff and k-meshes, with no correction. The electrons' responses are plain r²SCAN's. The spectrum is of independent electrons on a finer mesh, with the empty bands raised by HSE06's shift. Tauc's line is fitted where α is 30,000 to 200,000 per cm, and no gap is given where it ends well below the cells' lowest transitions. The index is at 633 nm, from ε∞ in a finite field, with that spectrum's dispersion.", "check_against_measurements": {"summary": "Against measurements on dense films and bulk glasses of oxides and oxynitrides, this method's mean error, and its root-mean-square error in a change, were: density 1% low and 5% (45 cases); Young's modulus 18% low and 21% (29 cases); index 1% high and 3% (34 cases); dielectric constant κ 3% low and 37% (76 cases); Tauc gap 13% low and 23% (31 cases, and 1 with no value). Over amorphous materials of all sorts, they were 1% high and 2% for 50 bond lengths, and 1% high and 13% for 53 coordination numbers. No formation energy or thermal conductivity was compared.", "properties": {"density": {"bar": "met", "least_change_taken_as_resolved": "12%"}, "Young's modulus": {"bar": "missed, with an error in a change of 21% (23% among films), against a bar of 11% and 64% for predicting no change", "least_change_taken_as_resolved": "26%"}, "refractive index": {"bar": "missed, with an error in a change of 4.1% among films, against a bar of 3.5% and 19% for predicting no change", "least_change_taken_as_resolved": "7%"}, "dielectric constant κ": {"bar": "missed, with an error in a change of 37% (45% among films), against a bar of 15% and 90% for predicting no change", "least_change_taken_as_resolved": "57%"}, "Tauc gap": {"bar": "missed, with an error in a change of 23%, against a bar of 9% and 39% for predicting no change", "least_change_taken_as_resolved": "26%"}, "mean bond length": {"bar": "missed, with an error in a change of 2.7% among films, against a bar of 2% and 22% for predicting no change", "least_change_taken_as_resolved": "4%"}, "mean coordination number": {"bar": "missed, with an error in a change of 13% (15% among films), against a bar of 10% and 69% for predicting no change", "least_change_taken_as_resolved": "17%"}}}, "known_limit": "In the comparison with measurements, five of nine films with much La or Zr had a calculated κ of 1.6 to 1.8 times the measured one, though two of LaLuO₃ had a third too little. So a rise in κ that comes from adding either may not be real.", "atoms_in_the_cell": {"Nb": 16, "O": 72, "Zr": 16}, "density_g_per_cm3": 4.912, "youngs_modulus_gpa": 89.829, "mean_coordination": 6.031, "mean_bond_length_angstrom": 2.048, "formation_energy_ev_per_atom": -3.225, "static_dielectric_constant": 20.975, "refractive_index": 2.177, "tauc_gap_ev": 4.435, "bulk_modulus_gpa": 70.561, "shear_modulus_gpa": 34.876, "electronic_dielectric_constant": 4.533, "hse06_gap_between_levels_at_gamma_ev": 4.364, "failures": [], "structure_from_the_learned_potential": {"cubic_cell_side_angstrom": 11.164, "positions_angstrom": {"Nb": [[10.573, 8.501, 4.17], [2.365, 10.025, 10.577], [9.864, 5.239, 4.051], [0.098, 6.418, 8.457], [2.457, 10.312, 4.367], [10.62, 0.321, 6.318], [6.567, 5.054, 7.544], [10.099, 9.52, 9.633], [3.82, 3.466, 9.161], [10.137, 3.87, 1.08], [6.432, 8.953, 3.007], [8.379, 1.783, 4.525], [5.359, 9.497, 6.129], [5.926, 10.284, 10.813], [2.318, 5.396, 11.151], [8.966, 1.435, 10.893]], "O": [[2.233, 9.067, 0.894], [6.278, 4.576, 2.003], [0.986, 6.96, 6.934], [10.063, 10.044, 5.087], [9.888, 10.635, 7.877], [2.308, 4.968, 5.59], [10.843, 2.145, 7.158], [10.306, 1.441, 4.525], [4.535, 3.609, 3.976], [3.569, 0.658, 4.551], [10.04, 7.901, 8.356], [1.565, 2.745, 4.612], [5.707, 8.495, 10.468], [8.468, 0.935, 6.246], [0.767, 9.749, 9.523], [3.46, 9.189, 5.82], [0.32, 4.948, 0.325], [2.507, 3.461, 10.788], [6.551, 2.546, 4.988], [3.439, 9.304, 3.13], [9.728, 7.165, 5.267], [11.112, 6.508, 3.364], [7.986, 3.886, 7.57], [7.976, 5.887, 4.108], [3.23, 5.048, 1.634], [8.256, 3.259, 0.566], [1.237, 8.589, 4.652], [9.524, 5.514, 9.199], [6.151, 6.241, 9.128], [7.831, 6.634, 7.399], [7.541, 9.304, 6.378], [9.378, 5.478, 1.783], [10.496, 8.739, 2.325], [7.488, 0.897, 3.26], [4.198, 10.855, 0.175], [8.115, 9.314, 9.263], [1.217, 11.084, 3.181], [2.645, 2.838, 7.886], [1.528, 6.807, 1.262], [10.281, 2.942, 10.353], [3.332, 9.151, 9.254], [1.807, 0.653, 11.005], [8.527, 3.559, 3.771], [5.495, 4.368, 10.741], [3.326, 5.307, 9.361], [11.013, 3.886, 2.866], [7.672, 6.66, 0.095], [9.934, 8.031, 10.843], [2.272, 2.575, 2.206], [5.743, 10.4, 4.04], [5.009, 1.814, 1.944], [7.172, 1.001, 0.184], [6.212, 11.076, 9.184], [5.838, 0.069, 6.58], [8.624, 1.569, 9.058], [0.346, 4.502, 8.051], [10.575, 4.47, 5.52], [1.192, 11.085, 6.001], [5.461, 8.662, 7.734], [5.42, 7.448, 2.145], [5.243, 3.768, 7.957], [10.293, 1.893, 1.477], [6.761, 9.834, 1.395], [8.091, 8.54, 3.619], [6.152, 5.458, 5.775], [3.858, 6.858, 0.007], [3.843, 6.746, 7.191], [3.066, 6.49, 3.78], [9.776, 10.905, 10.923], [4.631, 2.127, 10.356], [1.266, 6.713, 9.822], [5.827, 8.005, 4.829]], "Zr": [[7.615, 10.842, 7.719], [1.26, 3.48, 6.453], [5.885, 6.132, 0.518], [3.218, 1.722, 0.645], [10.713, 7.009, 1.298], [9.758, 3.424, 8.474], [4.325, 7.429, 8.996], [6.237, 2.9, 0.652], [3.27, 7.565, 2.062], [5.333, 1.279, 3.892], [6.539, 4.402, 4.006], [0.549, 1.81, 3.028], [2.597, 7.078, 5.741], [2.772, 4.288, 3.604], [7.672, 7.421, 5.557], [8.196, 7.18, 9.406]]}}, "structure_relaxed_by_dft": {"cubic_cell_side_angstrom": 11.148, "positions_angstrom": {"Nb": [[10.613, 8.512, 4.056], [2.324, 9.978, 10.549], [9.835, 5.265, 4.074], [0.062, 6.442, 8.464], [2.458, 10.303, 4.361], [10.609, 0.313, 6.297], [6.519, 5.026, 7.467], [10.044, 9.512, 9.583], [3.85, 3.449, 9.191], [10.079, 3.878, 1.085], [6.496, 8.924, 3.005], [8.385, 1.819, 4.501], [5.375, 9.492, 6.11], [5.917, 10.264, 10.798], [2.328, 5.358, 0.011], [8.95, 1.437, 10.875]], "O": [[2.176, 9.011, 0.882], [6.268, 4.559, 2.016], [1.012, 6.988, 6.985], [10.07, 10.007, 5.068], [9.869, 10.641, 7.866], [2.294, 4.972, 5.582], [10.842, 2.144, 7.143], [10.298, 1.427, 4.512], [4.518, 3.534, 3.952], [3.582, 0.634, 4.59], [9.944, 7.902, 8.283], [1.557, 2.752, 4.611], [5.74, 8.465, 10.431], [8.467, 0.996, 6.23], [0.743, 9.668, 9.492], [3.493, 9.157, 5.79], [0.311, 4.908, 0.318], [2.506, 3.424, 10.801], [6.569, 2.554, 4.992], [3.439, 9.319, 3.105], [9.852, 7.171, 5.257], [11.058, 6.535, 3.295], [7.998, 3.912, 7.396], [7.95, 5.872, 4.327], [3.297, 5.005, 1.621], [8.211, 3.237, 0.582], [1.265, 8.569, 4.618], [9.447, 5.52, 9.14], [6.106, 6.203, 9.094], [7.728, 6.636, 7.33], [7.586, 9.431, 6.425], [9.341, 5.501, 1.771], [10.593, 8.752, 2.21], [7.476, 0.911, 3.255], [4.183, 10.776, 0.214], [8.047, 9.365, 9.266], [1.216, 11.073, 3.179], [2.684, 2.855, 7.879], [1.562, 6.719, 1.331], [10.198, 2.964, 10.326], [3.346, 9.139, 9.247], [1.79, 0.628, 10.97], [8.522, 3.585, 3.719], [5.439, 4.332, 10.754], [3.299, 5.294, 9.37], [10.995, 3.907, 2.855], [7.638, 6.583, 0.062], [9.846, 8.001, 10.771], [2.267, 2.564, 2.215], [5.753, 10.355, 4.01], [5.002, 1.759, 1.966], [7.161, 0.969, 0.186], [6.116, 11.11, 9.18], [5.813, 0.113, 6.536], [8.557, 1.581, 9.023], [0.32, 4.531, 8.025], [10.561, 4.462, 5.505], [1.2, 11.047, 6.012], [5.483, 8.66, 7.713], [5.445, 7.441, 2.177], [5.348, 3.665, 8.093], [10.253, 1.905, 1.475], [6.776, 9.794, 1.392], [8.208, 8.543, 3.576], [5.862, 5.257, 5.783], [3.859, 6.853, 0.024], [3.849, 6.735, 7.189], [3.091, 6.476, 3.77], [9.778, 10.907, 10.877], [4.615, 2.072, 10.382], [1.186, 6.706, 9.891], [5.977, 7.993, 4.873]], "Zr": [[7.563, 10.98, 7.752], [1.281, 3.472, 6.472], [5.858, 6.09, 0.543], [3.202, 1.67, 0.67], [10.729, 6.985, 1.208], [9.709, 3.454, 8.417], [4.336, 7.409, 8.991], [6.2, 2.864, 0.675], [3.281, 7.574, 2.057], [5.341, 1.279, 3.927], [6.514, 4.411, 4.027], [0.539, 1.83, 3.026], [2.601, 7.055, 5.739], [2.776, 4.275, 3.597], [7.889, 7.637, 5.605], [8.093, 7.201, 9.37]]}}, "run_times": ["melt and quench on the learned potential PET-MAD-S 1.6 (with VASP's single points, to correct its pressure), 6 runs (104 atoms): 6,371 to 9,481 s each on 4 vCPUs (AMD EPYC).", "r²SCAN+rVV10 relaxation in VASP, 6 runs (104 atoms): 423 to 1,470 s each on 16 vCPUs (AMD EPYC, Intel Xeon).", "r²SCAN response to a field in VASP, 4 runs (104 atoms): 3,438 to 4,206 s each on 16 vCPUs (AMD EPYC).", "r²SCAN+rVV10 force constants in VASP, 4 runs (104 atoms): 559 to 799 s each on 16 vCPUs (AMD EPYC, Intel Xeon).", "r²SCAN+rVV10 elastic constants in VASP, 6 runs (104 atoms): 889 to 1,486 s each on 16 vCPUs (AMD EPYC, Intel Xeon).", "HSE06 levels in VASP, 4 runs (104 atoms): 270 to 340 s each on 16 vCPUs (AMD EPYC, Intel Xeon).", "r²SCAN optical spectrum in VASP, 4 runs (104 atoms): 710 to 1,347 s each on 16 vCPUs (AMD EPYC)."]}